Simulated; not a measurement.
{"formula": "Mn2FeTa6O18", "space_group": "C2/m", "property": "relaxed structure and formation energy", "method": {"name": "r²SCAN+U (U = 1.7 eV on Mn and 2.5 eV on Fe)", "program": "dft", "known_error": "On oxides and halides with a U in our tests, it missed measured formation enthalpies by 0.03 eV per atom and volumes by 1% on average. Its competing phases and elements may have used any of our builds. Put on one zero, their energies agreed within 0.13 meV per atom in nine of ten, but about one magnetic run in fifty ended in another state."}, "notes": ["A learned potential took the relaxation's first steps, and DFT finished it. No distortion of lower symmetry was looked for, except any that an order of spins or orbitals brings, so the crystal may be unstable against one.", "The values with spin–orbit coupling rest on a further run, with no atom moved and the spins started along c. All the others leave it out.", "The hull is built from a list of measured and predicted phases of these elements, in the same method. Most of those were relaxed by a learned potential and then loosely by DFT, which in a few left the potential's cell as it was.", "The energies of the metals with a U, and of O₂, F₂ and Cl₂, each have a shift that is fitted to measured formation enthalpies.", "A label such as Mn1 counts that element's sites, in the structure's order.", "The formation energy is relative to Mn's fitted energy, Fe's fitted energy, bcc Ta and O₂'s fitted energy.", "Our list of phases has no other structure of this formula, so none was compared.", "The relaxed crystal is itself among the listed phases, one from the Materials Project.", "In our tests on oxides, the gap in r²SCAN with a U missed measured ones by 0.5 eV on average, and was about as often too wide as too narrow.", "r²SCAN+U can choose the wrong magnetic order, or give one to a crystal that really has none."], "caution": "Some of these results are doubtful; see the notes after them.", "structure": {"cell": {"a": 19.752, "b": 6.767, "c": 11.472, "beta": 124.06}, "sites": [["Mn", "2a", 0, 0, 0], ["Mn", "2c", 0, 0, 0.5], ["Mn", "4i", 0.333, 0, 0.6666], ["Fe", "4i", 0.3338, 0, 0.1669], ["Ta", "4i", 0.1112, 0, 0.3888], ["Ta", "4i", 0.1112, 0, 0.8898], ["Ta", "4i", 0.2237, 0, 0.2765], ["Ta", "4i", 0.2228, 0, 0.7785], ["Ta", "4i", 0.4437, 0, 0.0564], ["Ta", "4i", 0.4441, 0, 0.5564], ["O", "4g", 0, 0.3156, 0], ["O", "4i", 0.0082, 0, 0.1983], ["O", "4i", 0.1056, 0, 0.7113], ["O", "4i", 0.1295, 0, 0.0775], ["O", "4i", 0.2038, 0, 0.59], ["O", "4i", 0.2305, 0, 0.9611], ["O", "4i", 0.3252, 0, 0.4686], ["O", "4i", 0.3417, 0, 0.8651], ["O", "4i", 0.4373, 0, 0.3745], ["O", "4i", 0.4626, 0, 0.7437], ["O", "8j", 0.0605, 0.2072, 0.4394], ["O", "8j", 0.1064, 0.2925, 0.8935], ["O", "8j", 0.1671, 0.1846, 0.3333], ["O", "8j", 0.2266, 0.2926, 0.7734]], "relaxed_in": "r²SCAN+U (U = 1.7 eV on Mn and 2.5 eV on Fe)", "before_relaxation": {"source": "a calculated one from the Materials Project", "space_group": "C2/m", "cell": {"a": 19.922, "b": 6.849, "c": 11.582, "beta": 123.86}, "sites": [["Mn", "2a", 0, 0, 0], ["Mn", "2c", 0, 0, 0.5], ["Mn", "4i", 0.3335, 0, 0.6663], ["Fe", "4i", 0.3336, 0, 0.1675], ["Ta", "4i", 0.1103, 0, 0.3886], ["Ta", "4i", 0.1122, 0, 0.8903], ["Ta", "4i", 0.2233, 0, 0.2768], ["Ta", "4i", 0.2235, 0, 0.7777], ["Ta", "4i", 0.4437, 0, 0.0571], ["Ta", "4i", 0.4438, 0, 0.5554], ["O", "4g", 0, 0.3165, 0], ["O", "4i", 0.0072, 0, 0.1992], ["O", "4i", 0.1066, 0, 0.7119], ["O", "4i", 0.1302, 0, 0.0774], ["O", "4i", 0.2038, 0, 0.5896], ["O", "4i", 0.2308, 0, 0.9601], ["O", "4i", 0.3252, 0, 0.468], ["O", "4i", 0.3421, 0, 0.8655], ["O", "4i", 0.4377, 0, 0.375], ["O", "4i", 0.4633, 0, 0.7431], ["O", "8j", 0.0611, 0.2077, 0.4405], ["O", "8j", 0.1064, 0.2924, 0.8938], ["O", "8j", 0.1662, 0.1837, 0.3329], ["O", "8j", 0.227, 0.2926, 0.7717]]}}, "values": {"formation_energy_eV_per_atom": -2.951, "energy_above_hull_meV_per_atom": 6, "band_gap_eV": 2.18, "density_g_per_cm3": 8.05, "volume_Å3_per_atom": 11.76, "magnetic_order": "antiferromagnetic", "kind_of_order_is_decided_in_this_method": true, "net_moment_μB_per_formula_unit": 0.0, "formation_energy_with_spin_orbit_eV_per_atom": -2.947, "band_gap_with_spin_orbit_eV": 2.17, "dimensions_of_bonding": 3, "is_polar": false, "nearest_neighbours_Å": {"Ta–O": 1.97, "Fe–O": 2.08, "Mn–O": 2.13}, "neighbours": {"Mn1, Mn2 and Mn3": "6 O at 2.13 to 2.19 Å [MnO₆ octahedron, angles 79 to 101°]", "Fe": "6 O at 2.08 to 2.19 Å [FeO₆ octahedron, angles 80 to 100°]", "Ta1, Ta2, Ta3, Ta4, Ta5 and Ta6": "6 O at 1.97 to 2.02 Å [TaO₆ octahedron, angles 77 to 96°]", "O1, O3 and O13": "2 Ta at 1.99 to 2.01 Å and 1 Mn at 2.13 to 2.14 Å", "O2, O4, O5, O7, O8, O10 and O11": "2 Ta at 1.97 to 1.99 Å and 1 Mn at 2.19 Å", "O6 and O9": "2 Ta at 2.01 to 2.02 Å and 1 Fe at 2.08 to 2.10 Å", "O12 and O14": "2 Ta at 1.97 to 1.98 Å (139° apart) and 1 Fe at 2.18 to 2.19 Å"}, "shortest_distances_of_other_pairs_Å": {"Fe–Ta": 3.06, "Mn–Ta": 3.09, "Ta–Ta": 3.11}, "lowest_mixture_of_other_formulas": [{"formula": "MnTa2O6", "space_group": "Pbcn", "share_of_atoms": 0.667, "formation_energy_eV_per_atom": -3.002, "structure_is_from": "the Materials Project"}, {"formula": "FeTa2O6", "space_group": "P4_2/mnm", "share_of_atoms": 0.333, "formation_energy_eV_per_atom": -2.867, "structure_is_from": "the Materials Project"}], "energy_above_that_mixture_meV_per_atom": 6}, "notes_on_the_results": {"notes": ["Through its 6 O, each Mn shares edges with 2 Ta, and corners with 8 Ta. Through its 6 O, Fe shares edges with 2 Ta, and corners with 8 Ta. Through its 6 O, each Ta shares edges with 0 to 1 Mn, 0 to 1 Fe and 1 Ta, and corners with 1 to 4 Mn, 0 to 3 Fe and 4 Ta (Ta–O–Ta 138 to 139°).", "Occupations of the d shells' natural orbitals, out of 1 for each spin, with U = 2.5 eV on Fe and 1.7 eV on Mn: Mn1, majority 1.00 × 2, 0.99, 0.98 × 2 and minority 0.09 × 2, 0.03 × 2, 0.02; Mn2, majority 1.00 × 2, 0.99, 0.98, 0.97 and minority 0.09 × 2, 0.03 × 2, 0.02; Mn3, majority 1.00 × 2, 0.99, 0.98 × 2 and minority 0.09 × 2, 0.03 × 2, 0.02; Fe, majority 1.00 × 2, 0.99 × 3 and minority 0.96, 0.12, 0.08, 0.03 × 2.", "The electrons with a U may settle in several states, and this is the lowest that a search found in this cell.", "Whether the band gap is direct is left open, since the calculated cell, of 108 atoms, is nearly 6 copies of a smaller one, whose bands it folds together."]}, "run_times": {"relaxation_and_ground_state": ["The learned potential PET-OMat, first guess at the structure, which DFT may not use (54 atoms): 11 s on 4 vCPUs (AMD EPYC).", "r²SCAN+U single point, 47 runs (spin-polarised): from 15 s (54 atoms, 24 k-points, light settings) to 4.5 min (108 atoms, 40 k-points) on 16 vCPUs, summing to 32 min.", "r²SCAN+U search for the lowest filling of the orbitals, 2 runs (spin-polarised, light settings): 44 s (108 atoms, 4 k-points) and 2.9 min (54 atoms, 9 k-points) on 16 vCPUs (AMD EPYC).", "r²SCAN+U relaxation (54 atoms, 24 k-points, spin-polarised, 6 steps): 49 s on 16 vCPUs (AMD EPYC).", "r²SCAN+U single point with band energies, 4 runs (108 atoms, spin-polarised): from 2.8 min (8 k-points, bands at 13 k-points) to 5.6 min (40 k-points, bands at 52 k-points) on 16 vCPUs, summing to 18 min.", "r²SCAN+U+SOC single point with band energies (108 atoms, 8 k-points, bands at 13 k-points): 7.0 min on 16 vCPUs (AMD EPYC).", "Together these used 16 vCPU-hours."]}}